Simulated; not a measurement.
{"formula": "LaP", "space_group": "Fm-3m", "property": "an insulator's gap by GW with its levels iterated, and r²SCAN's screening held", "method": {"name": "evGW₀, starting from the crystal as relaxed in r²SCAN", "program": "VASP 6.6.1", "in_general": "The quasiparticle levels are put back into the Green's function until they reproduce themselves, while the orbitals and the screening stay r²SCAN's. That suits s and p semiconductors, and fails where r²SCAN's bands are poor. Spin–orbit coupling and phonons are left out. On nine simple solids it missed measured gaps, with phonons' effect removed, by 0.1 eV on average and 0.4 at worst. Our DFT code calculates the first step and VASP the further cycles. Our own scripts extrapolate the first step in plane waves and k-points, add the cycles' change, and interpolate onto denser bands."}, "values": {"band_gap_by_evGW₀_in_eV": null, "least_direct_gap_by_evGW₀_in_eV": null}, "structure": {"cell": {"a": 6.071}, "sites": [["La", "4a", 0, 0, 0], ["P", "4b", 0.5, 0.5, 0.5]], "relaxed_in": "r²SCAN", "starting_structure": "a measured one from the Crystallography Open Database"}, "notes_on_the_results": {"notes": ["evGW₀: no result, since r²SCAN, from which it starts, or one of its cycles leaves this crystal with no gap, or one under 0.1 eV, and so would screen it as a metal."]}, "run_times": {"this_calculation": ["VASP, r²SCAN ground state for evGW₀, unfinished (2 atoms, 4×4×4 k-mesh): 12 s on 16 vCPUs (AMD EPYC)."]}}